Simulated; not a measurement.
{"formula": "Na2H2P2O7", "space_group": "Fddd", "property": "electric field gradients and quadrupole couplings", "method": {"name": "r²SCAN", "program": "dft", "known_error": "In our tests on 74 crystals, 83 quadrupole couplings of various elements lay typically 10% from the measured ones, and within 25% four times in five, though small ones can be far off."}, "notes": ["The gradients are for atoms at rest. Vzz is the tensor's principal value of largest size. A coupling is the size of eQVzz/h, for the isotope's tabulated quadrupole moment Q (Stone, IAEA, INDC(NDS)-0833, 2021). A site's number counts its element's sites in the structure's order.", "Our tests had no ²H. Where water or a CH₃, NH₃ or NH₄ group turns, a measured coupling is an average, and can be far smaller.", "The remaining notes are on the crystal's structure and ground state.", "The gap in r²SCAN is typically 20 to 30% too narrow, by our tests."], "structure": {"origin_choice": 2, "cell": {"a": 6.839, "b": 12.273, "c": 27.235}, "sites": [["Na", "32h", 0.0253, 0.2668, 0.4235], ["H", "16f", 0.125, 0.4465, 0.125], ["H", "16g", 0.125, 0.125, 0.5084], ["P", "32h", 0.0328, 0.018, 0.302], ["O", "16g", 0.125, 0.125, 0.2776], ["O", "32h", 0.0288, 0.0442, 0.7439], ["O", "32h", 0.0674, 0.2867, 0.3339], ["O", "32h", 0.101, 0.3047, 0.6685]], "relaxed_in": "r²SCAN", "starting_structure": "a measured one from the Crystallography Open Database"}, "values": {"sites": {"Na": {"Vzz_1e21_V_per_m2": 0.97, "asymmetry": 0.04, "Vzz_axis": "at 81° to its shortest bond (to O)", "isotope": "23Na", "quadrupole_coupling_size_MHz": 2.45, "highest_NQR_line_MHz": 1.22}, "H1": {"Vzz_1e21_V_per_m2": 0.48, "asymmetry": 0.58, "isotope": "2H", "quadrupole_coupling_size_MHz": 0.033, "highest_NQR_line_MHz": 0.03}, "H2": {"Vzz_1e21_V_per_m2": 0.58, "asymmetry": 0.53, "isotope": "2H", "quadrupole_coupling_size_MHz": 0.04, "highest_NQR_line_MHz": 0.035}, "P": {"Vzz_1e21_V_per_m2": 5.12, "asymmetry": 0.59}, "O1": {"Vzz_1e21_V_per_m2": 12.9, "asymmetry": 0.54, "isotope": "17O", "quadrupole_coupling_size_MHz": 7.96, "highest_NQR_line_MHz": 2.27}, "O2": {"Vzz_1e21_V_per_m2": 9.58, "asymmetry": 0.65, "isotope": "17O", "quadrupole_coupling_size_MHz": 5.93, "highest_NQR_line_MHz": 1.66}, "O3": {"Vzz_1e21_V_per_m2": 8.0, "asymmetry": 0.19, "isotope": "17O", "quadrupole_coupling_size_MHz": 4.95, "highest_NQR_line_MHz": 1.48}, "O4": {"Vzz_1e21_V_per_m2": 9.05, "asymmetry": 0.43, "isotope": "17O", "quadrupole_coupling_size_MHz": 5.6, "highest_NQR_line_MHz": 1.62}}}, "ground_state": {"method": "r²SCAN", "program": "dft", "energy_above_hull_meV_per_atom": 0, "magnetic_order": "none"}, "notes_on_the_results": {"notes": ["Among the atoms of Na, Vzz lies along 4 different directions."]}, "run_times": {"this_property": ["r²SCAN single point with electric field gradients (52 atoms, 80 k-points): 17 s on 16 vCPUs (AMD EPYC)."]}}